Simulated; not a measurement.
{"formula": "Rb2MnF6", "space_group": "Fm-3m", "property": "magnetocrystalline anisotropy and orbital moments", "method": {"name": "r²SCAN with spin–orbit coupling, by second variation with a local stand-in for r²SCAN's exchange–correlation kernel in the spins' response", "program": "dft", "known_error": "We haven't tested its orbital moments against measurements."}, "notes": ["These values belong to the calculated collinear order, which may well not be the real one, and another order would have others.", "The crystal and its order are cubic, so to second order in the coupling no direction is favoured. The fourth-order constant that is left isn't calculated.", "Orbital moments are means over a site's atoms, within atomic spheres, in second variation, and positive where parallel to the atom's spin.", "The finest k-mesh has 64 points, with 92 empty bands and a smearing of 0.05 eV.", "The remaining notes are on the crystal's structure and ground state.", "In our tests on five chlorides and bromides, the gap in r²SCAN with a U was up to 1.5 eV too narrow. We have tested no fluoride, whose gap may be several eV too narrow.", "r²SCAN+U can choose the wrong magnetic order, or give one to a crystal that really has none."], "caution": "The crystal's structure or ground state is in some doubt; see the notes after the results.", "values": {"anisotropy_constant_MJ_per_m3": null, "spin_magnetisation_T": 0.23, "orbital_moments_μB": {"spins along a": {"Mn": -0.017}}}, "structure": {"cell": {"a": 8.472}, "sites": [["Rb", "8c", 0.25, 0.25, 0.25], ["Mn", "4a", 0, 0, 0], ["F", "24e", 0.214, 0, 0]], "relaxed_in": "r²SCAN+U (U = 1.7 eV on Mn)", "starting_structure": "a measured one from the Crystallography Open Database"}, "ground_state": {"method": "r²SCAN+U", "program": "dft", "energy_above_hull_meV_per_atom": 0, "magnetic_order": "ferromagnetic", "kind_of_order_is_decided_in_this_method": false}, "notes_on_the_results": {"notes": ["Spin–orbit coupling is added to the collinear state by second variation. In r²SCAN the spin moments within atomic spheres are Mn 2.44 μB. This calculation leaves out the U, so its moments and gap differ from the ground state's. Without spin–orbit coupling, and on a rough k-mesh, the gap is about 3.7 eV.", "The remaining notes are on the crystal's structure and ground state.", "The magnetic order is undecided, since the lowest states are too close to rank with confidence.", "The gap depends on the order: in r²SCAN+U and on the same k-points, another state, with opposed spins and no net moment, has a gap that is 0.06 eV wider."]}, "run_times": {"this_property": ["r²SCAN single point with force-theorem magnetic anisotropy (9 atoms, 4×4×4 k-mesh, spin-polarised): 15 s on 4 vCPUs (AMD EPYC)."]}}